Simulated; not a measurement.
{"formula": "SrCa2Br6", "space_group": "C2/m", "property": "electric field gradients and quadrupole couplings", "method": {"name": "r²SCAN+rVV10", "program": "dft", "known_error": "In our tests on 74 crystals, 83 quadrupole couplings of various elements lay typically 10% from the measured ones, and within 25% four times in five, though small ones can be far off."}, "notes": ["The gradients are for atoms at rest. Vzz is the tensor's principal value of largest size. A coupling is the size of eQVzz/h, for the isotope's tabulated quadrupole moment Q (Stone, IAEA, INDC(NDS)-0833, 2021). A site's number counts its element's sites in the structure's order.", "The remaining notes are on the crystal's structure and ground state.", "The gap of a halide in r²SCAN+rVV10 is typically 25 to 35% too narrow, by our tests."], "values": {"sites": {"Sr": {"Vzz_1e21_V_per_m2": 3.07, "asymmetry": 0.48, "isotope": "87Sr", "quadrupole_coupling_size_MHz": 22.6, "highest_NQR_line_MHz": 3.7}, "Ca": {"Vzz_1e21_V_per_m2": 0.99, "asymmetry": 0.02, "isotope": "43Ca", "quadrupole_coupling_size_MHz": 0.979, "highest_NQR_line_MHz": 0.21}, "Br1": {"Vzz_1e21_V_per_m2": -3.91, "asymmetry": 0.64, "Vzz_axis": "at 64° to its shortest bond (to Ca)", "isotope": "79Br", "quadrupole_coupling_size_MHz": 29.2, "highest_NQR_line_MHz": 15.6}, "Br2": {"Vzz_1e21_V_per_m2": -2.76, "asymmetry": 0.51, "Vzz_axis": "at 63° to its shortest bond (to Ca)", "isotope": "79Br", "quadrupole_coupling_size_MHz": 20.6, "highest_NQR_line_MHz": 10.7}, "Br3": {"Vzz_1e21_V_per_m2": 3.05, "asymmetry": 0.29, "Vzz_axis": "at 27° to its shortest bond (to Ca)", "isotope": "79Br", "quadrupole_coupling_size_MHz": 22.8, "highest_NQR_line_MHz": 11.6}}}, "structure": {"cell": {"a": 17.518, "b": 4.342, "c": 7.985, "beta": 95.13}, "sites": [["Sr", "2a", 0, 0, 0], ["Ca", "4i", 0.3318, 0, 0.6597], ["Br", "4i", 0.1724, 0, 0.0985], ["Br", "4i", 0.167, 0, 0.5847], ["Br", "4i", 0.4964, 0, 0.7364]], "relaxed_in": "r²SCAN+rVV10", "starting_structure": "a calculated one from the Alexandria database"}, "ground_state": {"method": "r²SCAN+rVV10", "program": "dft", "energy_above_hull_meV_per_atom": 25, "magnetic_order": "none"}, "notes_on_the_results": {"notes": ["By Löwdin's projections, Br1's p orbital along the axis of Vzz holds 1.84 electrons, and the two across it 1.82 each on average; Br2's p orbital along the axis of Vzz holds 1.84 electrons, and the two across it 1.82 each on average; Br3's p orbital along the axis of Vzz holds 1.80 electrons, and the two across it 1.82 each on average. These counts move charge from anions to cations, so they compare only between sites with like neighbours, and to about 0.03 electron. In our tests an imbalance of under 0.2 electron followed the gradient poorly."]}, "run_times": {"this_property": ["r²SCAN+rVV10 single point with electric field gradients (9 atoms, 150 k-points): 4 s on 16 vCPUs (AMD EPYC).", "r²SCAN+rVV10 single point (9 atoms, 150 k-points): 5 s on 16 vCPUs (AMD EPYC).", "Together these used 2.4 vCPU-minutes."]}}